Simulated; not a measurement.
{"formula": "Fe2Ni3Pd2", "space_group": "C2/m", "property": "magnetic ground state among collinear orders", "method": {"name": "r²SCAN", "program": "dft", "known_error": "On metals of V to Ni other than oxides and halides in our tests, it told rightly whether a magnet has a net moment or is an antiferromagnet in 82 of 96, made strong magnets' net moments 14% too large on average, and gave moments to 13 of 22 that have no magnetic order. Its competing phases and elements may have used any of our builds. Put on one zero, their energies agreed within 0.13 meV per atom in nine of ten, but about one magnetic run in fifty ended in another state."}, "notes": ["The moments are spins alone, and a site's is that within a sphere whose radius is about 0.4 of its atom's shortest bond.", "A label such as Ni1 counts that element's sites, in the structure's order.", "Moments that are too large can reverse the polarisation's sign, as they do in iron.", "r²SCAN puts the magnetic metals Cr, Fe and Co too low in energy beside many of their compounds, so one that has been made can seem unstable, most of all where that element is among its competing phases.", "In our tests r²SCAN made most magnetic metals' net moments too large, a few by over half. A weak moment can be several times too large, and even a large one may not be real."], "caution": "Some of these results are doubtful; see the notes after them.", "structure": {"cell": {"a": 8.358, "b": 3.642, "c": 5.742, "beta": 97.62}, "sites": [["Fe", "4i", 0.1426, 0, 0.4143], ["Ni", "2a", 0, 0, 0], ["Ni", "4i", 0.2894, 0, 0.8506], ["Pd", "4i", 0.4246, 0, 0.2783]], "relaxed_in": "r²SCAN", "starting_structure": "a calculated one from the Alexandria database"}, "values": {"magnetic_order": "ferromagnetic", "kind_of_order_is_decided_in_this_method": true, "net_moment_μB_per_formula_unit": 9.05, "magnetisation_T": 1.22, "site_moments_μB": {"Fe": 3.21, "Ni1": 0.81, "Ni2": 0.85, "Pd": 0.31}, "spin_polarisation_at_fermi_level_percent": -64, "list_of_orders": [{"order": "parallel spins", "energy_meV_per_magnetic_atom": 0}, {"order": "spins opposed in none of the Fe–Fe pairs at 2.65 Å, none at 2.70 Å and all at 5.04 Å", "energy_meV_per_magnetic_atom": 65}, {"order": "spins opposed in none of the Fe–Fe pairs at 2.65 Å, all at 2.70 Å and none at 5.04 Å", "energy_meV_per_magnetic_atom": 74}, {"order": "spins opposed in 1/4 of the Fe–Fe pairs at 2.65 Å, none at 2.70 Å and half at 5.04 Å", "energy_meV_per_magnetic_atom": 82}, {"order": "spins opposed in all of the Fe–Fe pairs at 2.65 Å, all at 2.70 Å and none at 5.04 Å", "energy_meV_per_magnetic_atom": 83}]}, "ground_state": {"method": "r²SCAN", "program": "dft", "energy_above_hull_meV_per_atom": 108}, "notes_on_the_results": {"notes": ["By their coarse meshes of k-points, the list's energies can be several meV off.", "The polarisation is averaged over about 0.1 eV, and is negative since it favours the minority spin.", "This is the lowest state found from 15 collinear starts. The list's distances and energies, per Fe or Ni atom, are from rougher runs with fewer k-points, on the structure relaxed from parallel spins. With the two compared states relaxed and with the full k-points, the best other state lies 63 meV per Fe or Ni atom higher. The list leaves out further states, from +85 up."]}}